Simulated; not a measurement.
{"material": "anatase TiO₂, as a (112) film at +1% biaxial strain", "wanted": "its permittivity, soft modes and gap, as a capacitor's dielectric", "series": ["anatase TiO₂, as a (hkl) film at +1% biaxial strain: the film's plane changes", "anatase TiO₂, as a (112) film under biaxial strain: the strain changes"], "method": "Plane-wave PAW DFT in VASP 6.6.1 (a patched build, r10), at 0 K and without spin, in a neutral periodic cell, Ti₈O₁₆. It has a cutoff of 600 eV, mostly the GW potentials, a correction for Pulay stress, and 8 k-points, moved a quarter of a step off Γ. The learned potential PET-MAD searched for distortions from 33 shaken starts, and PBEsol relaxed its lowest minimum. Each functional relaxed the atoms and the lattice itself, and went on downhill wherever a vibration at Γ was unstable, alone or with a strain, whose stiffness was taken from the learned potential. So only distortions with this cell's period were tried. The film is a bulk cell with no surfaces, which can stretch and shear out of its plane. Its strain is counted from the stress-free cell's lattice in the same functional, made tetragonal at its own volume, and is positive in tension. Force constants are by central differences: along all 69 directions in PBEsol, and along the soft and polar ones (13 in r²SCAN+rVV10 and 13 in the LDA) in the others, with PBEsol's between the rest. Optical permittivities and Born charges are by perturbation theory, which VASP doesn't have for meta-GGAs. So each permittivity that is labelled r²SCAN+rVV10 has that functional's structure and forces, but PBEsol's optical part and Born charges on that structure. For fields of 1 MV/cm, the atoms are relaxed at fixed strain under the field's forces on their zero-field Born charges, with the symmetry that the field leaves. Gaps are on a finer mesh through Γ. A hybrid's is for the r²SCAN+rVV10 structure, as PBEsol's gap there plus the hybrid's change from it on a coarse mesh. The dielectric-dependent hybrid is PBE0 with its share of exact exchange set to 1 over PBEsol's mean optical permittivity there.", "definitions": "Permittivities are relative and at fixed strain, for one domain with classical ions at 0 K, and have no part from moving walls, hopping defects or carriers. a, b and c are the conventional axes of the ideal anatase structure, as this cell deforms them. Where it shears them, values along a, b and c are along the three perpendicular directions that lie nearest to them. A mean is a third of the trace. A numerical range is for every force constant being 0.1 eV/Å² stiffer or softer, and a permittivity is given as over a value where a direction that carries a dipole is too flat to resolve. The permittivity between two fields is the change in electric displacement over the change in field, each applied to the relaxed cell. An axis's soft mode is the lowest transverse vibration that gives at least a tenth of the ions' permittivity along it, or else the one that gives most. Where several give about a tenth, a slight change in the forces can change which that is. Even with no strain, a film's plane can split equal vibrations, and so their share. A negative frequency is an imaginary one. A polar distortion is one that allows a polarisation which the ions on their ideal sites wouldn't, and may be only a dopant's off-centring. Shifts are from the nearest ideal sites, less the anions' mean shift. Their polarisation has no part from the electrons, and includes that of the atoms that move around a dopant or vacancy, which isn't ferroelectricity. Space groups hold within 0.012 Å, and coordinations are Hoppe's effective ones. A cell's framework is the bonds of the cations on Ti's sites, up to 1.3 times each one's mean length. The cell counts as its phase while it keeps most of the ideal framework's bonds, gains few others, and keeps roughly its shape, so it may be tilted, distorted, or rebuilt around a dopant.", "known_errors": ["Against measurements, where the first method is judged by marks that were set beforehand. In these checks alone, a cell with any polar distortion counts as having a 1/ε of 0, since none of the measured crystals is ferroelectric.", "1/ε of rutile, anatase, SnO₂ and GeO₂ at room temperature, in r²SCAN+rVV10, PBEsol and the LDA: 7 values are off by a mean 27%, 31% and 21%, or with signs −23%, −31% and −19% (mark 20%). That misses.", "1/ε of rutile, titanates and BaZrO₃ under 50 K, in r²SCAN+rVV10, PBEsol and the LDA: 6 values are off by a mean 32%, 49% and 31%, or with signs −27%, −49% and −2.7% (mark 20%). That misses.", "1/ε between undoped oxides or their axes, in r²SCAN+rVV10, PBEsol and the LDA: 20 changes are off by 23%, 24% and 26% of their mean size (mark 50%); the sign is right in 20, 20 and 20 of 20 (mark 80%). That passes. Scored again afterwards, with each polar cell's own permittivity: 20 changes are off by 24%, 26% and 26% of their mean size; the sign is right in 20, 19 and 20 of 20.", "Anatase's soft mode under strain, with no measurement on strained rutile, in r²SCAN+rVV10, PBEsol and the LDA: 3 changes are off by 113%, 121% and 62% of their mean size (mark 50%); the sign is right in 3, 3 and 3 of 3 (mark 100%). That misses.", "SrTiO₃'s permittivity between ±1 MV/cm at room temperature, from a fit that is probably extrapolated, and which of two directions in rutile a field lowers more, in r²SCAN+rVV10, PBEsol and the LDA: 1 value is off by 39%, 54% and 17%, or with signs 39%, 54% and 17% (mark 30%); the sign is right in 1, 1 and 1 of 1 (mark 100%). That misses.", "Undoped oxides' soft modes at room temperature, in r²SCAN+rVV10, PBEsol and the LDA: 11 values are off by a mean 17%, 27% and 15%, or with signs −14%, −27% and −9% (mark 15%). That misses.", "Lattice constants from rutile to RuO₂, IrO₂ and SnO₂, in r²SCAN+rVV10, PBEsol and the LDA: 6 changes are off by 10%, 17% and 16% of their mean size (mark 20%); the sign is right in 6, 6 and 6 of 6 (mark 100%). That passes.", "Undoped oxides' lattice constants at room temperature, in r²SCAN+rVV10, PBEsol and the LDA: 12 values are off by a mean 0.2%, 0.3% and 1.2%, or with signs −0.2%, −0.3% and −1.2% (mark 0.5%). That passes.", "Undoped oxides' optical permittivity, which for the first method is PBEsol's on its structure, in r²SCAN+rVV10, PBEsol and the LDA: 7 values are off by a mean 15%, 16% and 15%, or with signs 15%, 16% and 15% (mark 10%). That misses.", "Undoped oxides' gaps, mostly optical ones, in HSE06, the dielectric-dependent hybrid, r²SCAN+rVV10, PBEsol and the LDA: 18 values are off by a mean 8%, 6%, 29%, 42% and 40%, or with signs −2.6%, 3.0%, −29%, −42% and −40% (mark 10%); 11 changes are off by 38%, 20%, 38%, 48% and 43% of their mean size (mark 50%); the sign is right in 10, 11, 10, 9 and 10 of 11 (mark 80%). That passes.", "A ferroelectric cell's permittivity is that of one frozen domain. So a dopant or strain that makes it more polar can lower it here, and yet raise it at room temperature, by bringing the Curie point nearer. No such permittivity has a check against measurements.", "A finer k-mesh moved a soft mode's force constant by up to 0.1 eV/Å² in rutile, anatase and SrTiO₃, which is about 3% of a permittivity of 100, and 30% of one of 1,000. Equivalent axes can differ by as much. Four cases were repeated whole on finer meshes, which moved their gaps by under 1%.", "In the first 63 repeats in Quantum ESPRESSO, with other potentials, PBEsol's 1/ε differed by a median 3%. Soft crystals differed more: KTaO₃'s permittivity was about 330 here and 2,500 there, and BaO's 109 and 75.", "The learned potential slightly favours polar forms. Of the first 135 cells that were searched again from another seed, two ended lower, by 1 and 4 meV per formula unit. "], "static_permittivity_normal_to_the_film": {"r²SCAN+rVV10": 49.0, "PBEsol": 53.7, "LDA": 45.0}, "static_permittivity_along_a_b_c": {"r²SCAN+rVV10": [60.9, 60.9, 28.5], "PBEsol": [66.8, 66.8, 30.4], "LDA": [55.3, 55.3, 28.2]}, "mean_static_permittivity": {"r²SCAN+rVV10": 50.1, "PBEsol": 54.7, "LDA": 46.2}, "principal_static_permittivities": {"r²SCAN+rVV10": [28.2, 59.2, 63.0], "PBEsol": [30.2, 64.6, 69.3], "LDA": [27.9, 53.6, 57.3]}, "optical_permittivity_along_a_b_c": {"PBEsol on the r²SCAN+rVV10 structure": [6.88, 6.88, 6.31], "PBEsol": [6.86, 6.86, 6.3], "LDA": [6.9, 6.9, 6.31]}, "normal to the film": {"static_permittivity's_numerical_range": {"r²SCAN+rVV10": [48.4, 49.6], "PBEsol": [52.9, 54.4], "LDA": [44.6, 45.5]}, "permittivity_between_fields_of_±1_MV_per_cm": {"r²SCAN+rVV10": 48.8, "PBEsol": 53.4, "LDA": 44.9}, "polarisation_gained_in_each_field_uC_per_cm2": {"r²SCAN+rVV10": [4.23, 4.23], "PBEsol": [4.64, 4.64], "LDA": [3.89, 3.89]}, "energy_stored_in_each_field_J_per_cm3": {"r²SCAN+rVV10": [2.1, 2.1], "PBEsol": [2.32, 2.32], "LDA": [1.94, 1.94]}}, "soft_mode_along_a_b_c_per_cm": {"r²SCAN+rVV10": [233, 233, 334], "PBEsol": [219, 219, 321], "LDA": [236, 236, 341]}, "its_share_of_the_ions'_permittivity": {"r²SCAN+rVV10": [0.44, 0.44, 0.99], "PBEsol": [0.44, 0.44, 0.99], "LDA": [0.41, 0.41, 0.99]}, "the_cell's_lowest_and_highest_optical_vibration_per_cm": {"PBEsol": [70, 799]}, "gap_eV": {"r²SCAN+rVV10": 2.53, "PBEsol": 2.13, "LDA": 2.1, "HSE06": 3.67, "dielectric-dependent hybrid": 3.48}, "dielectric-dependent_hybrid's_share_of_exact_exchange": 0.15, "space_group": {"r²SCAN+rVV10": "C2/c", "PBEsol": "C2/c", "LDA": "C2/c"}, "a_b_c_A": {"r²SCAN+rVV10": [3.78, 3.78, 9.583], "PBEsol": [3.775, 3.775, 9.609], "LDA": [3.747, 3.747, 9.516]}, "angles_deg": {"r²SCAN+rVV10": [90.7, 90.7, 91.0], "PBEsol": [90.7, 90.7, 91.0], "LDA": [90.7, 90.7, 91.0]}, "volume_per_formula_unit_A3": {"r²SCAN+rVV10": 34.22, "PBEsol": 34.22, "LDA": 33.39}, "mean_polar_shift_of_Ti_along_a_b_c_A": {"r²SCAN+rVV10": [0.0, 0.0, 0.0], "PBEsol": [0.0, 0.0, 0.0], "LDA": [0.0, 0.0, 0.0]}, "as_a_film": {"normal_along_a_b_c": [0.62, 0.62, 0.49], "mean_stress_in_the_plane_GPa": {"r²SCAN+rVV10": 2.4, "PBEsol": 2.2, "LDA": 2.3}, "energy_over_the_stress-free_cell_meV_per_formula_unit": {"r²SCAN+rVV10": 5.3, "PBEsol": 4.8, "LDA": 4.9}}, "what_explains_them_in_r²SCAN+rVV10": {"by_element": {"Ti": {"mean_bond_A": 1.95, "shortest_bond_A": 1.932, "coordination": 6.0, "largest_shift_A": 0.02, "mean_PBEsol_born_charge_along_a_b_c_e": [6.54, 6.54, 5.74]}, "O": {"largest_shift_A": 0.02, "mean_PBEsol_born_charge_along_a_b_c_e": [-3.27, -3.27, -2.87]}}, "framework's_bonds": {"ideal": 48, "lost": 0, "new": 0}, "valence_edge": {"over_the_mean_potential_at_the_oxygen_cores_eV": 122.29, "elements'_shares": {"O": 0.98}}, "conduction_edge": {"over_the_mean_potential_at_the_oxygen_cores_eV": 124.82, "elements'_shares": {"Ti": 0.98}}}, "changes": {"from": "anatase TiO₂, as a (112) film at 0% biaxial strain", "1000 over the static permittivity normal to the film": {"r²SCAN+rVV10": 0.5, "PBEsol": 0.4, "LDA": 0.9, "methods_agree_on_the_sign": "too close to tell"}, "1000 over the mean static permittivity": {"r²SCAN+rVV10": -1.0, "PBEsol": -0.9, "LDA": -0.8, "methods_agree_on_the_sign": "yes"}, "the permittivity between fields of ±1 MV/cm normal to the film": {"r²SCAN+rVV10": -1.4, "PBEsol": -1.3, "LDA": -1.9, "methods_agree_on_the_sign": "too close to tell"}, "the gap, in eV": {"r²SCAN+rVV10": -0.02, "PBEsol": -0.01, "LDA": -0.01, "HSE06": -0.02, "dielectric-dependent hybrid": -0.02, "methods_agree_on_the_sign": "too close to tell"}}, "r²SCAN+rVV10_structure": {"cell_A": [[3.747, 3.747, -0.041], [3.813, -3.813, 0.0], [0.065, 0.065, -9.582]], "fractional_positions": {"Ti": "0.0000 0.5038 0.5000; 0.5000 0.0038 0.5000; 0.2500 0.2462 0.2500; 0.0000 0.0038 0.0000; 0.2500 0.7462 0.7500; 0.7500 0.2462 0.7500; 0.7500 0.7462 0.2500; 0.5000 0.5038 0.0000", "O": "0.9990 0.4970 0.2927; 0.0010 0.4970 0.7073; 0.9990 0.9970 0.7927; 0.4990 0.9970 0.2927; 0.2490 0.2530 0.0427; 0.2510 0.2530 0.4573; 0.5010 0.9970 0.7073; 0.0010 0.9970 0.2073; 0.2490 0.7530 0.5427; 0.2510 0.7530 0.9573; 0.4990 0.4970 0.7927; 0.7490 0.2530 0.5427; 0.7490 0.7530 0.0427; 0.7510 0.7530 0.4573; 0.7510 0.2530 0.9573; 0.5010 0.4970 0.2073"}}, "run_times": ["a search with the learned potential PET-MAD, 2 runs (24 atoms): 60 to 64 s each on 16 vCPUs (AMD EPYC).", "PBEsol relaxation in VASP, 4 runs (24 atoms): 99 to 194 s each on 16 vCPUs (AMD EPYC, Intel Xeon).", "PBEsol forces on displaced atoms in VASP, 2 runs (24 atoms): 558 to 634 s each on 16 vCPUs (AMD EPYC).", "r²SCAN+rVV10 relaxation in VASP, 2 runs (24 atoms): 584 to 640 s each on 16 vCPUs (Intel Xeon).", "PBEsol permittivity and Born charges by perturbation theory in VASP, 3 runs (24 atoms): 522 to 895 s each on 16 vCPUs (AMD EPYC, Intel Xeon).", "r²SCAN+rVV10 forces on displaced atoms in VASP, 2 runs (24 atoms): 898 to 926 s each on 16 vCPUs (AMD EPYC, Intel Xeon).", "r²SCAN+rVV10 relaxation under constant forces in VASP (24 atoms): 616 s on 16 vCPUs (AMD EPYC).", "r²SCAN+rVV10 levels on a fine mesh in VASP (24 atoms): 634 s on 16 vCPUs (AMD EPYC).", "PBEsol relaxation under constant forces in VASP (24 atoms): 191 s on 16 vCPUs (AMD EPYC).", "PBEsol levels on a fine mesh in VASP, 3 runs (24 atoms): 179 to 265 s each on 16 vCPUs (AMD EPYC, Intel Xeon).", "LDA relaxation in VASP, 2 runs (24 atoms): 175 to 190 s each on 16 vCPUs (AMD EPYC, Intel Xeon).", "LDA forces on displaced atoms in VASP, 2 runs (24 atoms): 247 to 302 s each on 16 vCPUs (AMD EPYC, Intel Xeon).", "LDA permittivity and Born charges by perturbation theory in VASP (24 atoms): 420 s on 16 vCPUs (AMD EPYC).", "LDA relaxation under constant forces in VASP (24 atoms): 171 s on 16 vCPUs (AMD EPYC).", "LDA levels on a fine mesh in VASP (24 atoms): 172 s on 16 vCPUs (Intel Xeon).", "HSE06 single point in VASP, 2 runs (24 atoms): 485 to 767 s each on 32 vCPUs (AMD EPYC).", "dielectric-dependent hybrid single point in VASP (24 atoms): 503 s on 32 vCPUs (AMD EPYC)."]}